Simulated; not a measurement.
{"formula": "Rb2Na4ZnSn2", "space_group": "C2/m", "property": "relaxed structure and formation energy", "method": {"name": "r²SCAN", "program": "dft", "known_error": "On alloys and other crystals with few anions or none in our tests, it missed measured formation enthalpies by 0.05 eV per atom and volumes by 1.5% on average. Its competing phases and elements may have used any of our builds. Put on one zero, their energies agreed within 0.13 meV per atom in nine of ten, but about one magnetic run in fifty ended in another state."}, "notes": ["A learned potential took the relaxation's first steps, and DFT finished it. No distortion of lower symmetry was looked for, except any that an order of spins or orbitals brings, so the crystal may be unstable against one.", "The values with spin–orbit coupling rest on a further run, with no atom moved. All the others leave it out.", "The hull is built from a list of measured and predicted phases of these elements, in the same method. Most of those were relaxed by a learned potential and then loosely by DFT, which in a few left the potential's cell as it was.", "The states at the Fermi level are averaged over about 0.1 eV.", "The formation energy is relative to bcc Rb, bcc Na, hcp Zn and grey Sn.", "Our list of phases has no other structure of this formula, so none was compared.", "r²SCAN puts grey tin, the reference for Sn, about 0.1 eV per atom too far below white tin, the metal (against the real difference in Mehl et al., arXiv:2010.07168). So a metal's formation energy can be about 0.1 eV too high for each Sn atom, as our fit to measured intermetallics also finds, with a wide scatter. That changes its energy above the hull only where elemental Sn is a competing phase."], "structure": {"cell": {"a": 13.308, "b": 8.209, "c": 5.775, "beta": 99.76}, "sites": [["Rb", "4i", 0.3803, 0, 0.7778], ["Na", "8j", 0.1462, 0.1987, 0.7177], ["Zn", "2a", 0, 0, 0], ["Sn", "4i", 0.1819, 0, 0.2369]], "relaxed_in": "r²SCAN", "before_relaxation": {"source": "a calculated one from the Alexandria database", "space_group": "C2/m", "cell": {"a": 13.558, "b": 8.196, "c": 5.825, "beta": 99.87}, "sites": [["Rb", "4i", 0.3768, 0, 0.7808], ["Na", "8j", 0.1416, 0.2006, 0.7122], ["Zn", "2a", 0, 0, 0], ["Sn", "4i", 0.1823, 0, 0.2363]]}}, "values": {"formation_energy_eV_per_atom": -0.14, "energy_above_hull_meV_per_atom": 77, "cohesive_energy_eV_per_atom": 1.67, "band_gap_eV": 0.0, "states_at_fermi_level_per_eV_per_atom": 0.08, "unenhanced_sommerfeld_coefficient_mJ_per_K2_per_mol_of_atoms": 0.18, "density_g_per_cm3": 3.02, "volume_Å3_per_atom": 34.54, "magnetic_order": "none", "formation_energy_with_spin_orbit_eV_per_atom": -0.142, "band_gap_with_spin_orbit_eV": 0.0, "states_at_fermi_level_with_spin_orbit_per_eV_per_atom": 0.08, "dimensions_of_bonding": 3, "is_polar": false, "nearest_neighbours_Å": {"Zn–Sn": 2.57, "Na–Zn": 3.19, "Rb–Na": 3.48}, "neighbours": {"Rb": "8 Na (6 at 3.48 to 3.88 and 2 at 4.38 Å), 4 Sn (1 at 3.73, 1 at 4.05 and 2 at 4.18 Å) and 1 Rb at 3.74 Å", "Na": "1 Zn at 3.19 Å, 4 Na (1 at 3.26 and 3 at 3.99 to 4.26 Å), 3 Sn (1 at 3.32, 1 at 3.35 and 1 at 3.38 Å) and 4 Rb (3 at 3.48 to 3.88 and 1 at 4.38 Å)", "Zn": "2 Sn at 2.57 Å (180° apart) and 4 Na at 3.19 Å", "Sn": "1 Zn at 2.57 Å, 6 Na (2 at 3.32, 2 at 3.35 and 2 at 3.38 Å) and 4 Rb (1 at 3.73, 1 at 4.05 and 2 at 4.18 Å)"}, "lowest_mixture_of_other_formulas": [{"formula": "Na15Sn4", "space_group": "I-43d", "share_of_atoms": 0.561, "formation_energy_eV_per_atom": -0.212, "structure_is_from": "the Materials Project"}, {"formula": "Rb2ZnSn", "space_group": "Cmcm", "share_of_atoms": 0.416, "formation_energy_eV_per_atom": -0.234, "structure_is_from": "OQMD"}, {"formula": "Rb", "share_of_atoms": 0.014}, {"formula": "Na3Zn16", "space_group": "P4/nnc", "share_of_atoms": 0.008, "formation_energy_eV_per_atom": -0.101, "structure_is_by_analogy": true}], "energy_above_that_mixture_meV_per_atom": 77}, "notes_on_the_results": {"notes": ["No moments survive from a start with parallel spins.", "Its electrons could fill whole bands, but these overlap the next by at least 0.87 eV."]}, "run_times": {"relaxation_and_ground_state": ["The learned potential PET-MAD, first guess at the structure, which DFT may not use (9 atoms): 18 s on 4 vCPUs (AMD EPYC).", "r²SCAN single point, 2 runs (9 atoms): 10 s (120 k-points, light settings) and 22 s (30 k-points, spin-polarised) on 4 vCPUs (Intel Xeon).", "r²SCAN single point, 2 runs (9 atoms): 6 s (120 k-points, spin-polarised, light settings) and 9 s (320 k-points) on 16 vCPUs (Intel Xeon).", "r²SCAN relaxation (9 atoms, 147 k-points, 5 steps): 12 s on 16 vCPUs (Intel Xeon).", "r²SCAN single point with band energies (9 atoms, 150 k-points, bands at 222 k-points): 28 s on 16 vCPUs (Intel Xeon).", "r²SCAN single point with density of states (9 atoms, 60 k-points, 480-point k-mesh for the density of states): 8 s on 16 vCPUs (Intel Xeon).", "r²SCAN+SOC single point with density of states (9 atoms, 60 k-points, 480-point k-mesh for the density of states): 36 s on 16 vCPUs (Intel Xeon).", "Together these used 30 vCPU-minutes."]}}